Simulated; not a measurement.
{"formula": "BaSrAuO3", "space_group": "C2/m", "property": "surface energy and work function", "of": {"face": "(0 0 1)", "termination": "Ba, with O at 0.77 Å beneath it as cut"}, "method": {"name": "r²SCAN on a slab", "program": "dft", "known_error": "In our r²SCAN tests, work functions were 0.2 eV too low on average and up to 0.7 (37 faces of 16 crystals), and five elements' mean surface energies within 21% of measurement; compounds' are untested."}, "notes": ["The surface stress is rough: in our test on one face of a metal, it went from 0.8 to 1.9 N/m with the mesh and the thickness.", "The cut breaks 20.4 Ba–O (2.73 to 2.92 Å) bonds per nm², for the two new faces together.", "The slab is bare and stoichiometric. A learned potential (PET-OMat) chose its cut and starting positions, from which r²SCAN relaxed it, with its middle held. A reconstruction may have been missed, and no other thickness was tried.", "The values leave out spin–orbit coupling.", "The remaining notes are on the crystal's structure and ground state.", "The ground state leaves out spin–orbit coupling, which may narrow its gap.", "r²SCAN can choose the wrong magnetic order, or give one to a crystal that really has none."], "caution": "Some of these results are doubtful; see the notes after them.", "values": {"surface_energy_J_per_m2": 0.79, "work_function_eV": null, "tensile_surface_stress_averaged_over_directions_N_per_m": 0.6, "outer_atoms_move_out_from_slab_middle_A": {"Ba": -0.17}}, "structure": {"cell": {"a": 13.445, "b": 4.377, "c": 7.283, "beta": 105.53}, "sites": [["Ba", "4i", 0.1453, 0, 0.0747], ["Sr", "4i", 0.1467, 0, 0.5709], ["Au", "4i", 0.4982, 0, 0.7342], ["O", "4i", 0.0005, 0, 0.2682], ["O", "4i", 0.3375, 0, 0.6582], ["O", "4i", 0.3421, 0, 0.1844]], "relaxed_in": "r²SCAN", "starting_structure": "a calculated one from the Alexandria database", "slab": {"atoms": 48, "thickness_A": 14.0, "surface_cell": {"a": 7.07, "b": 8.75, "gamma": 72.0}}}, "ground_state": {"method": "r²SCAN", "program": "dft", "energy_above_hull_meV_per_atom": 78, "magnetic_order": "antiferromagnetic", "kind_of_order_is_decided_in_this_method": false}, "notes_on_the_results": {"notes": ["Those differ slightly, which adds to the error of any difference between the runs, and can by itself fail a check.", "The slab holds its electrons so weakly that some spill across the vacuum. So its levels are unreliable, and aren't given as values.", "Relaxed in a learned potential, the crystal itself gains a little by distorting, which may have lowered this surface energy by up to 0.05 J/m².", "The slab loses the crystal's weak moments, of up to 0.09 μB, so its energy is counted from the crystal without them. A run can lose moments even where they would lower its energy, so a slab with moments may be lower.", "The remaining notes are on the crystal's structure and ground state.", "The magnetic order is undecided, since the lowest states are too close to rank with confidence.", "In r²SCAN, a gap as narrow as this crystal's is often half the real one, or less."]}, "run_times": {"this_property": ["The learned potential PET-OMat, first guess at the structure, which DFT may not use (24 atoms): 9 s on 4 vCPUs (AMD EPYC).", "The learned potential PET-OMat, screening and relaxations of candidate slabs, 5 runs: from 95 s (at most 96 atoms, 1 face) to 5.9 min (at most 96 atoms, 12 faces) on 16 vCPUs, summing to 17 min.", "r²SCAN relaxation in a fixed cell, 5 runs (spin-polarised, cell with vacuum): from 84 s (48 atoms, 25 k-points, 5 steps) to 20 min (96 atoms, 15 k-points, 9 steps) on 16 vCPUs (AMD EPYC), summing to 28 min.", "r²SCAN single point, 11 runs: from 61 s (24 atoms, 616 k-points) to 12 min (96 atoms, 28 k-points, spin-polarised, cell with vacuum) on 16 vCPUs, summing to 46 min.", "r²SCAN single point (96 atoms, 28 k-points, spin-polarised, cell with vacuum): 7.1 min on 32 vCPUs (Intel Xeon).", "r²SCAN single point with band energies (48 atoms, 56 k-points, bands at 20 k-points, cell with vacuum): 93 s on 16 vCPUs (AMD EPYC).", "r²SCAN single point (48 atoms, 56 k-points, cell with vacuum): 2.3 min on 16 vCPUs (AMD EPYC).", "Together these used 29 vCPU-hours.", "These runs were for 3 cuts of its faces together."]}}